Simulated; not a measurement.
{"formula": "CaY7", "space_group": "Fm-3m", "property": "Bader charges", "method": {"name": "r²SCAN, with Bader's analysis of the density", "program": "our DFT code", "known_error": "In our tests on over 100 crystals, our DFT code's and VASP's mean charges of an element differed by 0.01 e in the median, and by about 0.3 e at most, in perchlorates, where our DFT code's match a calculation with all the electrons."}, "notes": ["Sites are numbered by element in the order of the structure's list, and are given only where an element's atoms differ by 0.05 e or more.", "A range is over the atoms of one site, which the magnetic order or its distortion makes unlike.", "A Bader charge is not an oxidation state: in a salt it's usually smaller, and in an alloy it also counts how the atoms share the space.", "Our own script averages the atoms' charges, and gives any maximum of the density on a bond between two like atoms of a non-metal or metalloid to those atoms.", "Electrons between the atoms, as in an electride, count as an atom's unless the density has a maximum there.", "The remaining notes are on the crystal's structure and ground state.", "r²SCAN can give a metal moments that are too large, or that the real one lacks, and can choose the wrong order."], "caution": "The crystal's structure or ground state is in some doubt; see the notes after the results.", "structure": {"cell": {"a": 10.357}, "sites": [["Ca", "4a", 0, 0, 0], ["Y", "4b", 0.5, 0.5, 0.5], ["Y", "24d", 0, 0.25, 0.25]], "relaxed_in": "r²SCAN", "starting_structure": "a calculated one from the Alexandria database"}, "values": {"mean_charges_e": {"Ca": 1.07, "Y": -0.07}, "charges_of_unlike_sites_e": {"Y1": 0.06, "Y2": {"from": -0.13, "to": -0.06}}, "mean_basin_volumes_Å3": {"Ca": 18.1, "Y": 36.2}, "electrons_outside_the_atoms_per_formula_unit": 0.57}, "ground_state": {"method": "r²SCAN", "program": "our DFT code", "energy_above_hull_meV_per_atom": 97, "magnetic_order": "antiferromagnetic"}, "notes_on_the_results": {"notes": ["The density has maxima away from the nuclei, whose 0.57 electrons per formula unit belong to no atom.", "The basins leave out 2% of the cell, where the density is under 0.001 electrons per bohr³ or belongs to no atom.", "The remaining notes are on the crystal's structure and ground state.", "In its magnetic order, a distortion strains the crystal by up to 1.1%, which is averaged out in the structure that is given."]}, "run_times": {"this_property": ["Our DFT code, r²SCAN single point with Bader charges (16 atoms, 256 k-points, spin-polarised): 40 s on 16 vCPUs (AMD EPYC)."]}}